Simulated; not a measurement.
{"formula": "CsCaGaS3", "space_group": "Cmcm", "property": "Bader charges", "method": {"name": "r²SCAN+rVV10, with Bader's analysis of the density", "program": "our DFT code", "known_error": "In our tests on over 100 crystals, our DFT code's and VASP's mean charges of an element differed by 0.01 e in the median, and by about 0.3 e at most, in perchlorates, where our DFT code's match a calculation with all the electrons."}, "notes": ["A Bader charge is not an oxidation state: in a salt it's usually smaller, and in an alloy it also counts how the atoms share the space.", "Our own script averages the atoms' charges, and gives any maximum of the density on a bond between two like atoms of a non-metal or metalloid to those atoms.", "The remaining notes are on the crystal's structure and ground state.", "The gap in r²SCAN+rVV10 is typically 20 to 30% too narrow, by our tests."], "structure": {"cell": {"a": 3.965, "b": 15.426, "c": 10.875}, "sites": [["Cs", "4c", 0, 0.2657, 0.25], ["Ca", "4a", 0, 0, 0], ["Ga", "4c", 0, 0.5473, 0.25], ["S", "4c", 0, 0.955, 0.25], ["S", "8f", 0, 0.3813, 0.5725]], "relaxed_in": "r²SCAN+rVV10", "starting_structure": "a calculated one from the Open Quantum Materials Database"}, "values": {"mean_charges_e": {"Cs": 0.83, "Ca": 1.51, "Ga": 1.22, "S": -1.19}, "mean_basin_volumes_Å3": {"Cs": 37.5, "Ca": 13.0, "Ga": 12.8, "S": 34.2}}, "ground_state": {"method": "r²SCAN+rVV10", "program": "our DFT code", "energy_above_hull_meV_per_atom": 59, "magnetic_order": "none"}, "run_times": {"this_property": ["Our DFT code, r²SCAN+rVV10 single point with Bader charges (12 atoms, 120 k-points): 40 s on 4 vCPUs (Intel Xeon)."]}}